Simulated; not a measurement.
{"formula": "TiVMoIr", "space_group": "F-43m", "property": "optical response and colour of a metal", "method": {"name": "r²SCAN", "program": "dft", "known_error": "In our tests on 21 metals, its reflectance near 633 nm missed the measured one by 4 percentage points in the median, but by 19 to 28 in copper, TiN and AuAl₂, and in an earlier test by 38 in VN."}, "notes": ["The spectrum is that of independent particles, without local fields or spin–orbit coupling. The free electrons' damping isn't calculated, but taken as 0.1 eV. The transitions between bands are smeared by 0.1 eV, and their lifetimes, which would smooth peaks and dips, are left out.", "A reflectance is a flat surface's at normal incidence, and the colour is that of its mirror reflection in daylight. They and ε are means over polarisations. The film is free-standing and has that mean ε, and the sunlight is AM1.5G. The sphere is far smaller than the wavelength, and a value for a range is a mean over photon energy. The dip is the lowest clear local minimum from 390 to 750 nm, and its place is only rough.", "The lowest plasmon is taken as the first energy at which ε₁ rises through zero with an ε₂ under 2, or under 5 if that zero is sharp. The strongest peak of energy loss can lie far higher. Over 8 eV ε₁ often grazes zero, so the plasmon can be many eV wide, and another zero could have counted. Its energy hasn't been tested against measurement."], "values": {"unscreened_plasma_energy_of_free_electrons_eV": 2.89, "lowest_plasmon_eV": 13.94, "interband_onset_eV": null, "reflectance_percent": {"450 nm": 64, "550 nm": 60, "633 nm": 63, "650 nm": 65}, "permittivity_at_633_nm": {"ε1": -2.8, "ε2": 33}, "dip_in_reflectance": {"wavelength_nm": 560, "reflectance_percent": 60}, "interband_ε2": {"0.5 eV": 69, "0.75 eV": 55, "1 eV": 32, "1.25 eV": 57, "1.5 eV": 79, "2 eV": 32, "3 eV": 26, "5 eV": 15}, "plasmonic_quality_−ε1/ε2_at_633_nm": 0.08, "colour_CIELAB": {"L*": 82, "a*": 2, "b*": -3, "C*": 3}, "sunlight_absorbed_by_an_opaque_piece_percent": 35, "daylight_through_a_10_nm_film_percent": 12, "absorption_of_a_small_sphere_in_water_um2_per_um3": {"400 to 700 nm": 8.0, "700 to 1350 nm": 1.9}, "mean_interband_ε2_from_800_to_2500_nm": 56}, "structure": {"cell": {"a": 6.133}, "sites": [["Ti", "4a", 0, 0, 0], ["V", "4b", 0.5, 0.5, 0.5], ["Mo", "4c", 0.25, 0.25, 0.25], ["Ir", "4d", 0.75, 0.75, 0.75]], "relaxed_in": "r²SCAN", "starting_structure": "a calculated one from the Alexandria database"}, "ground_state": {"method": "r²SCAN", "program": "dft", "energy_above_hull_meV_per_atom": 9, "magnetic_order": "none"}, "notes_on_the_results": {"notes": ["The mean ε₁ first rises through zero at 0.36 eV, but with an ε₂ of 113 that is too damped to count as a plasmon. The lowest zero that is sharp, or has little loss, is the plasmon at 13.94 eV.", "Up to 8 eV, the mean ε₂ of the transitions between bands has a local peak of 82 at 1.4 eV. It is already over 1 at 0.3 eV, the lowest energy that is looked at, so no onset is given. A clear window, in which it stays under 1 just above the plasmon, is looked for only where the plasmon lies under 5 eV.", "The absorption of a small sphere of it in water has no strong, clear peak between 0.5 and 5 eV, but rises to 32 μm² per μm³ by 5 eV. The sphere's plasmon needs ε₁ near −3.5 and a small ε₂.", "The remaining notes are on the crystal's structure and ground state.", "Spin–orbit coupling takes the ground state's density of states at the Fermi level from 0.26 to 0.11 per eV per atom."]}, "run_times": {"this_property": ["r²SCAN single point with independent-particle optics (4 atoms, 1,024 k-points, 67 bands, k·p interpolation between the k-points): 24 s on 4 vCPUs (AMD EPYC)."]}}